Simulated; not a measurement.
{"formula": "Cs2TiGe3O9", "space_group": "P6_3/m", "property": "lattice thermal conductivity", "of": {"temperature_K": 300}, "method": {"name": "the phonons' Boltzmann equation with three-phonon, four-phonon and isotope scattering, and wave-like tunnelling between branches, on forces from r²SCAN", "program": "The DFT code, phono3py 4.13 and FourPhonon 1.3, with our own scripts for the force constants", "known_error": "In our test of r²SCAN near 300 K on 44 crystals that are bonded in three dimensions, it lay typically 13% above single crystals' measured values and 50% above polycrystals', and one in ten was off by a factor of 2."}, "notes": ["The conductivity is a mean over directions, for the perfect lattice as it is at 0 K, whether or not that survives to this temperature.", "The force constants were fitted to the forces in 48 randomly displaced supercells, with Born charges found by perturbation theory with r²SCAN.", "The strongest bonds set the cubic forces' share, which says little of a loosely held atom.", "The carriers' medians are weighted by the heat that each mode carries, and that of the free path needn't be the product of the other two. These medians follow whichever modes still carry the heat, so more scattering can raise them.", "Branches are counted from the lowest at each wavevector.", "The phonons' mesh has 245 wavevectors, and a listed mode's share of the heat is that of all its equivalent wavevectors together. The modes nearest Γ also stand for the longer waves that the mesh misses, so their shares, and those of the lowest frequencies, depend on the mesh.", "Tunnelling between branches is in the conductivity, and is left out of the shares of the heat and of the medians.", "Wavevectors q are in the reciprocal axes of the conventional cell.", "The remaining notes are on the crystal's structure and ground state.", "In a wide-gap oxide of Ti, V, Nb, Ta, Mo or W, the gap in r²SCAN is typically 0 to 15% below the measured edge of absorption, by our tests."], "structure": {"cell": {"a": 7.219, "c": 10.425}, "sites": [["Cs", "4f", "1/3", "2/3", 0.0573], ["Ti", "2b", 0, 0, 0], ["Ge", "6h", 0.3694, 0.1398, 0.25], ["O", "6h", 0.4948, 0.4226, 0.25], ["O", "12i", 0.0339, 0.7962, 0.6077]], "relaxed_in": "r²SCAN", "starting_structure": "a measured one from the Crystallography Open Database"}, "values": {"conductivity_W_per_m_K": 2.0, "conductivity_by_axis_W_per_m_K": {"a": 1.7, "b": 1.7, "c": 2.6}, "isotopically_pure_conductivity_W_per_m_K": 2.0, "conductivity_in_100_nm_grains_W_per_m_K": 1.6, "conductivity_by_axis_within_one_100_nm_grain_W_per_m_K": {"a": 1.4, "b": 1.4, "c": 2.2}, "frequency_below_which_heat_is_carried_in_100_nm_grains_cm-1": {"50%": 55, "90%": 286}, "percent_of_heat_by_the_lowest_three_branches_in_100_nm_grains": 50, "lattice_thermal_diffusivity_mm2_per_s": 1.0, "isochoric_heat_capacity_MJ_per_m3_K": 2.01, "heat_carriers": {"median_free_path_nm": 20, "median_speed_km_per_s": 2.3, "median_lifetime_ps": 8.0, "percent_of_heat_capacity_that_carries_half_the_heat": 0.56}, "frequency_below_which_heat_is_carried_cm-1": {"50%": 45, "90%": 254}, "percent_of_heat_by_frequency_cm-1": {"0 to 50": 58, "50 to 100": 15, "100 to 150": 8, "150 to 200": 5, "200 to 250": 4, "250 to 300": 4, "300 to 350": 2, "over 350": 5}, "percent_of_heat_by_branch": {"1": 15, "2": 27, "3": 20, "4": 1, "5": 2, "6": 0, "7 to 90": 35}, "modes_that_carry_the_most_heat": [{"branch": 2, "at": "q = (1/7, 0, 1/5)", "equivalent_wavevectors": 12, "frequency_cm-1": 30, "speed_km_per_s": 2.7, "lifetime_ps": 28, "percent_of_heat": 9.1}, {"branch": 3, "at": "q = (1/7, 0, 0)", "equivalent_wavevectors": 6, "frequency_cm-1": 38, "speed_km_per_s": 4.6, "lifetime_ps": 14, "percent_of_heat": 8.1}, {"branch": 2, "at": "q = (1/7, 0, 0)", "equivalent_wavevectors": 6, "frequency_cm-1": 23, "speed_km_per_s": 2.8, "lifetime_ps": 31, "percent_of_heat": 6.8}, {"branch": 3, "at": "q = (1/7, 0, 1/5)", "equivalent_wavevectors": 12, "frequency_cm-1": 49, "speed_km_per_s": 4.0, "lifetime_ps": 8.1, "percent_of_heat": 5.7}, {"branch": 3, "at": "q = (0, 0, 1/5)", "equivalent_wavevectors": 2, "frequency_cm-1": 36, "speed_km_per_s": 5.0, "lifetime_ps": 20, "percent_of_heat": 4.0}, {"branch": 1, "at": "q = (1/7, 0, 1/5)", "equivalent_wavevectors": 12, "frequency_cm-1": 29, "speed_km_per_s": 2.6, "lifetime_ps": 14, "percent_of_heat": 4.0}, {"branch": 1, "at": "q = (1/7, 0, 0)", "equivalent_wavevectors": 6, "frequency_cm-1": 22, "speed_km_per_s": 2.8, "lifetime_ps": 16, "percent_of_heat": 3.3}, {"branch": 2, "at": "q = (1/7, 1/7, 1/5)", "equivalent_wavevectors": 12, "frequency_cm-1": 42, "speed_km_per_s": 2.2, "lifetime_ps": 12, "percent_of_heat": 2.1}], "heat_capacity_weighted_anharmonic_linewidth_percent_of_frequency": 2.9, "cubic_forces_at_classical_thermal_displacements_percent_of_harmonic": 17, "four_phonon_percent_of_heat_carrying_phonons_scattering": 15, "tunnelling_percent_of_conductivity": 25}, "ground_state": {"method": "r²SCAN", "program": "dft", "energy_above_hull_meV_per_atom": 0, "magnetic_order": "none"}, "notes_on_the_results": {"notes": ["The conductivity would be 15% higher without four-phonon scattering, and unchanged in the relaxation-time approximation.", "Our own correction for the longest sound waves, which phono3py's mesh samples poorly, gives 13% of the conductivity.", "The grains' walls are taken to scatter every phonon. The conductivity in grains includes 0.50 W/(m K) of tunnelling, which was calculated again with the walls' scattering added to the modes' widths. The values by axis within one grain include tunnelling.", "Tunnelling isn't calculated again for the mean values without four-phonon scattering and with one isotope of each element, but is held at 0.50 W/(m K).", "By the fitted force constants, the lowest optical mode at Γ is 59 cm⁻¹, moving the atoms mostly perpendicular to c, with 97% of its kinetic energy on Cs; and the lowest mode of the waves that double the cell, at A, is 45 cm⁻¹, moving the atoms mostly perpendicular to c, with 66% of its kinetic energy on Cs, 17% on Ge and 13% on O. A mode can be low because its atoms are heavy, so these shares needn't show which atom is held most loosely.", "A separate calculation of its harmonic spectrum, by frozen waves, found no imaginary mode at its own wavevectors."]}, "run_times": {"this_property": ["Drawing of randomly displaced supercells: 3 s on 4 vCPUs (AMD EPYC).", "r²SCAN single point, 48 runs: from 8 s (120 atoms, 1 k-point) to 57 s (150 atoms, 6 k-points) on 16 vCPUs (AMD EPYC), summing to 17 min.", "r²SCAN single point, 4 runs (90 atoms, 1 k-point): 20 to 21 s each on 4 vCPUs (AMD EPYC), summing to 82 s.", "r²SCAN DFPT permittivity and Born charges with their ground state (30 atoms, 48 k-points, further k-points of its own for the field's response): 28 s on 16 vCPUs (AMD EPYC).", "phono3py and FourPhonon, phonon Boltzmann transport with three-phonon scattering and randomly sampled four-phonon processes, after a fit of force constants to given forces (30 atoms, 245 three-phonon q-points): 4.2 min on 16 vCPUs (Intel Xeon).", "Together these used 5.7 vCPU-hours."]}}